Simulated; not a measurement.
{"material": "Cmcm TiSi₂(010) on P-31m Ta₂N(11-2-1)", "family": "joints between two conductors", "design": {"substrate": "Ta2N", "film": "TiSi2 Cmcm", "fit": 1}, "method": "One abrupt interface between two stoichiometric slabs in vacuum, at 0 K, with the film strained to the substrate. Indices are on the axes of each space group's standard setting. Each crystal was relaxed beforehand in r²SCAN+rVV10 in VASP. The learned potential PET-MAD ranked its faces and endings, and with D3 chose the arrangement, and but for magnetic metals and some other magnets set the film's thinning and inner displacements and each slab's far face, which DFT holds as they are. r²SCAN+rVV10 in our DFT code (PAW, 480 eV, dipole correction) relaxed up to 6 Å on each side of the interface, and the same atoms of each slab alone, for up to three pairs of endings. The values are those of the pair with the highest work of separation less the cost of its two cuts, which is the potential's less what the bare slabs gain in DFT.", "check_against_measurements": {"summary": "The works were compared with published values for 30 pairs. The 6 pairs of solid elements, whose values rest on estimated surface energies, were 0.27 J/m² off (root mean square), but the 24 of a metal on a carbide, nitride or boride, mostly measured as liquid drops and then raised by 28% (the median by which the solid metals' calculated surface energies exceed their liquids' measured surface tensions), were 1.3 J/m² too high on average, and their differences hardly beat predicting none (1.15 against 1.26 J/m²). The work functions of 41 faces, nearly all of elements, were 0.31 eV off, and 0.11 eV too low on average. Works between other compounds, and the distance, are unchecked. About a fifth of the library was added after this comparison: most of its magnets, ordered alloys and semimetals, every crystal of over 24 atoms, and those with Pr, Nd or a noble gas.", "properties": {"work of separation": {"bar": "missed, with an error in a change of 1.18 J/m², against a bar of 0.45 and 1.44 for predicting no change", "least_change_taken_as_resolved": "1.45 J/m²"}, "contact potential": {"bar": "missed, with an error in a change of 0.41 eV, against a bar of 0.30 and 0.82 for predicting no change", "least_change_taken_as_resolved": "0.45 eV"}}}, "warnings": ["Nothing tests whether the two crystals would react, or whether this interface could be grown. Other faces, endings or oxygen contents can give very different values."], "caution": "Some of these results are doubtful; see the notes after them.", "substrate": {"formula": "Ta2N", "space_group": "P-31m", "lattice_lengths_A": [5.279, 5.279, 4.923], "face": "(11-2-1)", "cells_in_the_ending": 1, "outer_planes_before_relaxing": "Ta₃N₂, Ta₃ at 0.4 Å, N at 1.3 Å, Ta₃N₂ at 2.4 Å", "bare_work_function_eV": 4.32}, "film": {"formula": "TiSi2", "space_group": "Cmcm", "lattice_lengths_A": [3.522, 13.501, 3.563], "face": "(010)", "cells_in_the_ending": 1, "outer_planes_before_relaxing": "Si, Ti at 0.6 Å, Si₂ at 2.6 Å", "note": "The lattice lengths are the unstrained crystal's, and the bare levels the strained film's.", "bare_work_function_eV": 4.25}, "fit": "8 cells of TiSi₂(010) on 2 of Ta₂N(11-2-1), with [001] along [2-1-13], in 102.2 Å² and 186 atoms; the film is strained by +3.6% and −1.8% in the plane and −0.3% along its normal", "values": {"work_of_separation_J_per_m2": 3.64, "shortest_distance_across_A": 2.49, "contact_potential_eV": -0.08}, "standard_errors": {}, "definitions": {"work_of_separation_J_per_m2": "The energy to part the interface into two relaxed slabs, with the film still strained.", "shortest_distance_across_A": "The shortest distance between an atom of the substrate and one of the film.", "contact_potential_eV": "The film's work function less the substrate's, on the bare faces that join."}, "search": ["the learned potential PET-MAD, with D3's dispersion, relaxed 48 placings of 6 pairs of endings, and has a work of separation of 4.18 J/m² for this one", "Ta₂N ends, before relaxing and in one cell of its face, in Ta₃N₂, Ta₃ at 0.4 Å, N at 1.3 Å, Ta₃N₂ at 2.4 Å", "TiSi₂ ends, before relaxing and in one cell of its face, in Si, Ti at 0.6 Å, Si₂ at 2.6 Å"], "other_endings": ["in the same DFT with TiSi₂ ending in Ti, Si at 0.6 Å, Si at 2.2 Å, Ti at 2.8 Å, which ranks 0.13 J/m² behind: contact potential −0.65 eV and work of separation 3.63 J/m² (its joined cell's furthest atom, of Si, moved 1.53 Å; less sure, for a rearranged joined cell)", "in the same DFT with TiSi₂ ending in Si₂, Ti at 2.0 Å, Si at 2.6 Å, which ranks 0.13 J/m² behind: contact potential +0.94 eV and work of separation 3.63 J/m² (its joined cell's furthest atom, of Si, moved 1.07 Å)"], "bonding": "shortest distance across 2.49 Å (Si–Ta, the film's atom first); contacts within 1.17 times their covalent radii and 0.7 Å of both atoms' shortest: Si–Ta 21.5 per nm² at 2.49–3.01 Å, Ti–N 2.0 per nm² at 2.62–2.63 Å, Ti–Ta 11.7 per nm² at 2.80–3.26 Å", "structure": {"cell_A": [[7.219, 0.0, 0.0], [-2.855, 14.152, 0.0], [0.0, 0.0, 38.4]], "symbols": "N Ta Ta Ta N N Ta Ta Ta N Ta Ta Ta N N Ta Ta Ta N Ta Ta Ta N N Ta Ta Ta N Ta Ta Ta N N Ta Ta Ta N Ta Ta Ta N N Ta Ta Ta N Ta Ta Ta N N Ta Ta Ta N Ta Ta Ta N N Ta Ta Ta N Ta Ta Ta N N Ta Ta Ta N Ta Ta Ta N N Ta Ta Ta N Ta Ta Ta N N Ta Ta Ta Si Ti Si Si Ti Si Si Ti Si Si Ti Si Si Ti Si Si Ti Si Si Ti Si Si Ti Si Si Ti Si Si Ti Si Si Ti Si Si Ti Si Si Ti Si Si Ti Si Si Ti Si Si Ti Si Si Ti Si Si Ti Si Si Ti Si Si Ti Si Si Ti Si Si Ti Si Si Ti Si Si Ti Si Si Ti Si Si Ti Si Si Ti Si Si Ti Si Si Ti Si Si Ti Si Si Ti Si Si Ti Si", "substrate_atoms": 90, "positions_from_the_learned_potential_A": [[-0.89, 6.64, 7.1], [6.34, 0.72, 7.92], [2.99, 5.52, 8.05], [0.98, 3.06, 8.04], [4.2, 0.53, 7.9], [6.11, 2.86, 7.89], [4.01, 2.63, 8.34], [5.9, 5.01, 8.19], [2.05, 0.32, 8.19], [2.49, 3.87, 9.24], [0.96, 5.12, 10.14], [6.23, 2.77, 10.2], [4.31, 0.43, 10.21], [6.05, 4.91, 10.36], [2.18, 0.18, 10.36], [-1.4, 7.05, 10.55], [1.99, 2.3, 10.56], [3.93, 4.66, 10.56], [5.79, 1.17, 11.55], [4.32, 2.37, 12.52], [2.39, 0.01, 12.52], [6.25, 4.73, 12.52], [2.19, 2.14, 12.73], [4.13, 4.5, 12.73], [1.99, 4.28, 12.89], [3.9, 6.64, 12.89], [0.06, 1.92, 12.91], [0.5, 5.51, 13.84], [-0.99, 6.7, 14.87], [4.32, 4.35, 14.89], [2.46, 1.99, 14.89], [4.12, 6.48, 15.08], [0.27, 1.75, 15.06], [5.35, 1.56, 15.34], [0.06, 3.91, 15.16], [1.99, 6.25, 15.18], [3.88, 2.79, 16.35], [2.37, 4.04, 17.21], [0.61, 1.68, 17.14], [4.21, 6.35, 17.27], [0.29, 3.82, 17.25], [2.09, 6.17, 17.43], [0.03, 5.98, 17.47], [3.39, 1.13, 17.69], [5.47, 3.65, 17.58], [-2.31, 13.71, 7.1], [4.92, 7.79, 7.92], [1.56, 12.59, 8.05], [-0.45, 10.14, 8.04], [2.77, 7.61, 7.9], [4.68, 9.94, 7.89], [2.58, 9.71, 8.34], [4.47, 12.08, 8.19], [0.63, 7.39, 8.19], [1.06, 10.95, 9.24], [-0.47, 12.2, 10.14], [4.8, 9.85, 10.2], [2.88, 7.5, 10.21], [4.62, 11.99, 10.36], [0.75, 7.25, 10.36], [-2.82, 14.13, 10.55], [0.57, 9.38, 10.56], [2.51, 11.74, 10.56], [4.37, 8.25, 11.55], [2.89, 9.45, 12.52], [0.96, 7.09, 12.52], [4.82, 11.81, 12.52], [0.75, 9.22, 12.7], [2.69, 11.59, 12.7], [0.55, 11.36, 12.88], [2.48, 13.73, 12.9], [-1.38, 9.01, 12.89], [-0.93, 12.57, 13.86], [-2.4, 13.78, 14.84], [2.85, 11.42, 14.83], [0.91, 9.07, 14.84], [2.7, 13.59, 15.06], [-1.21, 8.82, 15.06], [3.87, 8.61, 15.18], [-1.4, 10.96, 15.18], [0.56, 13.35, 15.18], [2.37, 9.86, 16.16], [0.86, 11.01, 17.18], [-1.09, 8.65, 17.23], [2.83, 13.29, 17.18], [-1.24, 10.77, 17.38], [0.72, 13.19, 17.27], [-1.35, 12.86, 17.53], [1.94, 8.26, 17.46], [3.89, 10.57, 17.45], [-1.36, 11.93, 31.3], [0.35, 10.16, 30.72], [-1.45, 10.17, 28.77], [0.45, 11.94, 28.74], [-1.35, 11.93, 26.75], [0.36, 10.17, 26.18], [-1.26, 13.71, 24.62], [0.42, 11.89, 24.02], [-1.36, 11.95, 22.02], [0.36, 10.17, 21.92], [-1.46, 10.23, 19.94], [0.43, 12.01, 19.68], [2.25, 11.93, 31.3], [3.96, 10.16, 30.72], [2.16, 10.17, 28.77], [4.06, 11.94, 28.74], [2.26, 11.93, 26.75], [3.97, 10.17, 26.18], [2.35, 13.71, 24.62], [4.07, 11.92, 24.02], [2.25, 11.93, 22.08], [3.98, 10.18, 21.96], [2.22, 10.22, 19.97], [4.0, 12.26, 19.37], [1.69, 1.32, 31.3], [0.54, 13.7, 30.72], [-1.26, 13.7, 28.77], [3.5, 1.32, 28.74], [1.69, 1.32, 26.75], [0.54, 13.7, 26.18], [1.78, 3.09, 24.62], [3.47, 1.32, 24.09], [1.65, 1.33, 22.14], [0.5, 13.7, 22.18], [-1.29, 13.82, 20.15], [3.45, 1.32, 20.24], [5.3, 1.32, 31.3], [4.15, 13.7, 30.72], [2.35, 13.7, 28.77], [-0.11, 1.32, 28.74], [5.3, 1.32, 26.75], [4.15, 13.7, 26.18], [5.39, 3.09, 24.62], [-0.1, 1.32, 24.12], [5.31, 1.31, 22.24], [4.14, 13.72, 22.07], [2.25, 13.73, 20.28], [5.86, 1.24, 18.58], [1.88, 4.86, 31.3], [3.59, 3.09, 30.72], [1.78, 3.09, 28.77], [3.68, 4.86, 28.74], [1.88, 4.86, 26.75], [3.59, 3.09, 26.18], [1.97, 6.63, 24.62], [3.69, 4.89, 24.04], [1.89, 4.87, 22.04], [3.58, 3.11, 22.16], [1.87, 3.1, 20.13], [3.81, 4.68, 19.37], [5.48, 4.86, 31.3], [-0.02, 3.09, 30.72], [5.39, 3.09, 28.77], [0.08, 4.86, 28.74], [5.49, 4.86, 26.75], [-0.02, 3.09, 26.18], [5.58, 6.63, 24.62], [0.08, 4.87, 24.01], [5.51, 4.86, 22.06], [0.0, 3.08, 22.09], [5.34, 2.95, 20.28], [-0.05, 4.67, 19.76], [2.06, 8.39, 31.3], [3.77, 6.62, 30.72], [1.97, 6.63, 28.77], [3.87, 8.4, 28.74], [2.07, 8.4, 26.75], [3.78, 6.63, 26.18], [2.16, 10.17, 24.62], [3.88, 8.4, 23.97], [2.1, 8.4, 21.95], [3.8, 6.62, 21.95], [2.04, 6.49, 19.94], [4.03, 8.42, 18.99], [-1.55, 8.39, 31.3], [0.17, 6.62, 30.72], [5.58, 6.63, 28.77], [0.26, 8.4, 28.74], [-1.54, 8.4, 26.75], [0.17, 6.63, 26.18], [-1.45, 10.17, 24.62], [0.27, 8.4, 23.95], [-1.54, 8.41, 21.96], [0.18, 6.64, 21.94], [5.59, 6.6, 19.98], [0.29, 8.33, 19.4]], "relaxed_positions_A": [[-0.89, 6.64, 7.1], [6.34, 0.72, 7.92], [2.99, 5.52, 8.05], [0.98, 3.06, 8.04], [4.2, 0.53, 7.9], [6.11, 2.86, 7.89], [4.01, 2.63, 8.34], [5.9, 5.01, 8.19], [2.05, 0.32, 8.19], [2.49, 3.87, 9.24], [0.96, 5.12, 10.14], [6.23, 2.77, 10.2], [4.31, 0.43, 10.21], [6.05, 4.91, 10.36], [2.18, 0.18, 10.36], [-1.4, 7.05, 10.55], [1.99, 2.3, 10.56], [3.93, 4.66, 10.56], [5.79, 1.17, 11.55], [4.32, 2.37, 12.52], [2.39, 0.01, 12.52], [6.25, 4.73, 12.52], [2.19, 2.15, 12.74], [4.13, 4.51, 12.75], [2.0, 4.29, 12.87], [3.92, 6.64, 12.88], [0.06, 1.93, 12.9], [0.51, 5.51, 13.84], [-0.98, 6.71, 14.84], [4.35, 4.33, 14.9], [2.45, 1.97, 14.88], [4.13, 6.48, 15.06], [0.27, 1.76, 15.04], [5.34, 1.55, 15.3], [0.05, 3.91, 15.15], [1.98, 6.24, 15.18], [3.87, 2.77, 16.35], [2.36, 4.04, 17.19], [0.61, 1.65, 17.13], [4.22, 6.33, 17.23], [0.27, 3.79, 17.23], [2.09, 6.15, 17.37], [0.02, 5.97, 17.45], [3.39, 1.1, 17.7], [5.46, 3.64, 17.58], [-2.31, 13.71, 7.1], [4.92, 7.79, 7.92], [1.56, 12.59, 8.05], [-0.45, 10.14, 8.04], [2.77, 7.61, 7.9], [4.68, 9.94, 7.89], [2.58, 9.71, 8.34], [4.47, 12.08, 8.19], [0.63, 7.39, 8.19], [1.06, 10.95, 9.24], [-0.47, 12.2, 10.14], [4.8, 9.85, 10.2], [2.88, 7.5, 10.21], [4.62, 11.99, 10.36], [0.75, 7.25, 10.36], [-2.82, 14.13, 10.55], [0.57, 9.38, 10.56], [2.51, 11.74, 10.56], [4.37, 8.25, 11.55], [2.89, 9.45, 12.52], [0.96, 7.09, 12.52], [4.82, 11.81, 12.52], [0.75, 9.23, 12.71], [2.68, 11.6, 12.71], [0.55, 11.37, 12.88], [2.47, 13.73, 12.89], [-1.39, 9.01, 12.88], [-0.92, 12.57, 13.87], [-2.4, 13.78, 14.82], [2.87, 11.42, 14.84], [0.92, 9.08, 14.84], [2.7, 13.58, 15.05], [-1.21, 8.82, 15.05], [3.87, 8.62, 15.15], [-1.4, 10.97, 15.2], [0.55, 13.36, 15.2], [2.36, 9.86, 16.16], [0.86, 11.03, 17.15], [-1.09, 8.65, 17.22], [2.87, 13.29, 17.18], [-1.24, 10.76, 17.4], [0.75, 13.19, 17.28], [-1.35, 12.86, 17.53], [1.95, 8.26, 17.45], [3.87, 10.53, 17.46], [-1.38, 11.91, 31.35], [0.33, 10.14, 30.77], [-1.47, 10.14, 28.82], [0.43, 11.91, 28.8], [-1.38, 11.91, 26.81], [0.33, 10.14, 26.24], [-1.28, 13.68, 24.68], [0.4, 11.88, 24.1], [-1.4, 11.91, 22.08], [0.32, 10.14, 21.98], [-1.49, 10.22, 19.96], [0.4, 12.0, 19.68], [2.23, 11.91, 31.35], [3.94, 10.14, 30.77], [2.13, 10.14, 28.82], [4.04, 11.91, 28.8], [2.23, 11.91, 26.81], [3.94, 10.14, 26.24], [2.32, 13.68, 24.68], [4.03, 11.9, 24.08], [2.21, 11.89, 22.11], [3.94, 10.15, 21.99], [2.15, 10.19, 19.99], [3.98, 12.22, 19.38], [1.66, 1.29, 31.35], [0.52, 13.68, 30.77], [-1.29, 13.68, 28.82], [3.47, 1.3, 28.8], [1.66, 1.29, 26.81], [0.52, 13.68, 26.24], [1.76, 3.07, 24.68], [3.45, 1.3, 24.16], [1.64, 1.31, 22.18], [0.49, 13.66, 22.2], [-1.31, 13.77, 20.18], [3.42, 1.29, 20.24], [5.27, 1.29, 31.35], [4.13, 13.68, 30.77], [2.32, 13.68, 28.82], [-0.14, 1.3, 28.8], [5.27, 1.29, 26.81], [4.13, 13.68, 26.24], [5.37, 3.07, 24.68], [-0.13, 1.3, 24.16], [5.28, 1.29, 22.25], [4.11, 13.7, 22.11], [2.22, 13.71, 20.33], [5.88, 1.22, 18.63], [1.85, 4.83, 31.35], [3.56, 3.06, 30.77], [1.76, 3.07, 28.82], [3.66, 4.84, 28.8], [1.85, 4.83, 26.81], [3.56, 3.06, 26.24], [1.95, 6.6, 24.68], [3.66, 4.86, 24.11], [1.87, 4.86, 22.08], [3.56, 3.09, 22.19], [1.87, 3.1, 20.18], [3.78, 4.67, 19.36], [5.46, 4.83, 31.35], [-0.05, 3.06, 30.77], [5.37, 3.07, 28.82], [0.05, 4.84, 28.8], [5.46, 4.83, 26.81], [-0.05, 3.06, 26.24], [5.56, 6.6, 24.68], [0.06, 4.85, 24.07], [5.48, 4.83, 22.1], [-0.03, 3.05, 22.11], [5.31, 2.94, 20.31], [-0.04, 4.62, 19.75], [2.04, 8.37, 31.35], [3.75, 6.6, 30.77], [1.95, 6.6, 28.82], [3.85, 8.37, 28.8], [2.04, 8.37, 26.81], [3.75, 6.6, 26.24], [2.14, 10.14, 24.68], [3.86, 8.38, 24.02], [2.06, 8.38, 21.99], [3.78, 6.61, 21.99], [2.02, 6.48, 19.97], [4.0, 8.4, 19.0], [-1.57, 8.37, 31.35], [0.14, 6.6, 30.77], [5.56, 6.6, 28.82], [0.24, 8.37, 28.8], [-1.57, 8.37, 26.81], [0.14, 6.6, 26.24], [-1.47, 10.14, 24.68], [0.24, 8.38, 24.02], [-1.56, 8.38, 21.99], [0.16, 6.6, 22.0], [5.57, 6.55, 19.98], [0.27, 8.27, 19.38]], "largest_force_eV_per_A": 0.07}, "notes_on_the_results": {"known_limit": "The crystals have begun to react or mix, which the values include, where atoms have lost at least half of their shortest bonds to their own crystal and are bonded to the other: 1 Si of TiSi₂ (from Ti to Ta).", "warnings": ["The joined cell has rearranged, moving an atom of Si in TiSi₂ by 1.5 Å, and another search could end elsewhere."]}, "run_times": ["structure search with the learned potential PET-MAD and D3 (186 atoms): 409 s on 16 vCPUs (AMD EPYC).", "r²SCAN+rVV10 relaxation of a slab in our DFT code, 7 runs (90 to 186 atoms): 38 to 1,153 s each on 16 vCPUs (AMD EPYC, Intel Xeon).", "r²SCAN+rVV10 single point of a slab in our DFT code, 7 runs (90 to 186 atoms): 56 to 524 s each on 16 vCPUs (AMD EPYC, Intel Xeon)."]}